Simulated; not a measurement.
{"formula": "Cs2Ba3(P2O7)2", "space_group": "P2_12_12_1", "property": "a calculation that gave no result", "of": "relaxed structure and ground state", "method": {"name": "r²SCAN", "program": "ABINIT 10.8.3", "in_general": "The crystal is relaxed with density functional theory in ABINIT, a plane-wave PAW code, using r²SCAN, a meta-GGA functional, with spin. DFT starts from a learned potential's guess (PET-MAD or PET-OMat) where that lies near the starting structure, and from the starting structure too where the guess goes far. A few collinear magnetic orders are tried wherever a moment survives, and the relaxation keeps the starting symmetry unless such an order lowers it. All this is at 0 K, for perfectly ordered crystals, without zero-point energy, spin–orbit coupling, a Hubbard U or long-range dispersion forces. ABINIT's PAW files are the JTH set, which was made with PBE."}, "notes": ["Its times may leave out other runs that it had begun."], "structure": {"relaxed_in": null, "starting_structure": "a measured one from the Crystallography Open Database", "before_relaxation": {"space_group": "P2_12_12_1", "cell": {"a": 9.017, "b": 9.606, "c": 18.689}, "sites": [["Cs", "4a", 0.0827, 0.1917, 0.1283], ["Cs", "4a", 0.2325, 0.6683, 0.8304], ["Ba", "4a", 0.0671, 0.0263, 0.5092], ["Ba", "4a", 0.0837, 0.147, 0.8845], ["Ba", "4a", 0.2485, 0.6662, 0.163], ["P", "4a", 0.0193, 0.8733, 0.0101], ["P", "4a", 0.1033, 0.9589, 0.7141], ["P", "4a", 0.1192, 0.9559, 0.2944], ["P", "4a", 0.2122, 0.5924, 0.4945], ["O", "4a", 0.0076, 0.4829, 0.7265], ["O", "4a", 0.0327, 0.3072, 0.5587], ["O", "4a", 0.0329, 0.4915, 0.2318], ["O", "4a", 0.0467, 0.7639, 0.0676], ["O", "4a", 0.0872, 0.817, 0.68], ["O", "4a", 0.1141, 0.0754, 0.6603], ["O", "4a", 0.1149, 0.7193, 0.5041], ["O", "4a", 0.1158, 0.4661, 0.4591], ["O", "4a", 0.1437, 0.9924, 0.3729], ["O", "4a", 0.1456, 0.9754, 0.0007], ["O", "4a", 0.1679, 0.3882, 0.9384], ["O", "4a", 0.1747, 0.8087, 0.2803], ["O", "4a", 0.225, 0.4612, 0.0643], ["O", "4a", 0.2344, 0.0559, 0.2519]]}}, "notes_on_the_results": {"notes": ["It was stopped before it finished."]}, "run_times": {"this_calculation": ["The learned potential PET-MAD, first guess at the structure, which DFT may not use (92 atoms): 31 s on 4 vCPUs (AMD EPYC).", "ABINIT, r²SCAN single point (92 atoms, 4 k-points, spin-polarised, light settings): 60 min on 16 vCPUs (Intel Xeon).", "The learned potential PET-OMat, finite-difference Hessian to precondition DFT's relaxation (92 atoms): 41 s on 4 vCPUs (AMD EPYC).", "ABINIT, r²SCAN relaxation (92 atoms, 4 k-points, 5 steps): 2.1 h on 32 vCPUs (AMD EPYC).", "ABINIT, r²SCAN single point, unfinished (92 atoms, 18 k-points): 65 min on 16 vCPUs (Intel Xeon).", "Together these used 100 vCPU-hours."]}}